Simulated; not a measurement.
{"material": "amorphous SiO₂/largely crystalline HfO₂ with an oxide layer of 75% Sn and 25% Ge", "family": "dipole layers between amorphous silica and largely crystalline hafnia", "design": {"dopant": "Sn", "codopant": "Ge", "share": 25}, "added_cations_1e14_per_cm2": {"Ge": 1.81, "Sn": 5.44}, "method": "Learned potentials made this structure. NEP89 quenched the two films, and PET-MAD relaxed them, and then, with every mass set to 25 u, melted the middle of the stack at 5000 K, held it at 3200 K for 4.5 ps, cooled it to 1400 K in 9 ps and then to 100 K, and relaxed it. r²SCAN at 500 eV (PAW, Γ point, dipole correction) then relaxed it for up to 12 steps, towards 0.12 eV/Å. Atoms tagged 0 stayed where the potentials put them, and those tagged 2 moved as one body. The undoped stacks' and crystalline oxides' values were calculated beforehand in the DFT code, with the same PAW files. A threshold shift is the vacuum step of a blank, which is the same stack with a layer of HfO₂, less this stack's.", "check_against_measurements": "This method missed its check: for six elements, differences between mean shifts were 0.32 V off, where 0.25 was allowed and predicting no change gives 0.44. That supports a large change's direction, and not its size. The other quantities are unchecked. No measured shift was compared for Ge. No measured shift was compared for Sn.", "limits": "There is no silicon channel, gate metal or fixed charge, and the layer was put at the interface by hand. The potentials have no explicit long-range electrostatics. PET-MAD's energies favour large dipoles more than r²SCAN's do, so it probably exaggerates differences between layers. The slab's free faces can set its gap. The melt's height is fixed by an assumed volume for each oxide, which the added thickness mostly repeats.", "note": "This is one small glass. Its step scatters from glass to glass by 0.6 to 1.2 V, depending on the layer, so only the mean of many is a prediction. A state's shares are as the DFT code divides it among the atoms, and another division would give other shares.", "zero_of_the_shifts": "The blank only adds HfO₂ to HfO₂, which should shift nothing, yet its vacuum step lies 0.26 ± 0.05 V from that of the stack with no layer, for an unknown cause. So the zero of these shifts is unsure by about that much, and those from the blank were mostly more negative than the measured ones.", "threshold_shift_of_all_cells_V": {"mean": 0.03, "standard_error": 0.074, "cells": 123, "mean_from_the_stack_with_no_layer": 0.295}, "r2SCAN": {"vacuum_step_hafnia_less_silica_eV": -1.377, "slab_gap_eV": 1.14, "highest_filled_state_shares": {"O": 0.52, "Si": 0.01, "Hf": 0.03, "Sn": 0.43, "Ge": 0.0}, "lowest_empty_state_shares": {"O": 0.56, "Si": 0.02, "Hf": 0.03, "Sn": 0.36, "Ge": 0.03}, "threshold_shift_V": 0.275, "largest_force_left_eV_per_angstrom": 0.09, "dopants": {"Ge": {"effective_coordination_number": 3.98, "oxygen_bond_angstrom": 1.753, "share_of_its_oxygens_on_Si": 0.25, "share_of_its_oxygens_on_Hf": 0.5}, "Sn": {"effective_coordination_number": 4.38, "oxygen_bond_angstrom": 2.035, "share_of_its_oxygens_on_Si": 0.29, "share_of_its_oxygens_on_Hf": 0.48}}, "Si_O_Si_bridges": 43, "oxygens_on_one_Si": 10, "O_O_bonds": 1}, "structure_from_the_learned_potentials": {"cell_angstrom": [10.5, 10.5, 29.0], "elements": "O Si O Si O O Si Si O Si O Si O O O O Si O O O O Si Si O O O Si O O O O O Si O O O O Si O O O O Si O O Si Si Si O O O Si O O Si O O O O O O Si Si O O O O O Si Si Si Si O O O O O Hf O Hf O Hf O O O O Hf O O O Hf O O O Hf Hf O O O O O Hf O O O Hf O O O O O Hf Hf Hf Hf Hf Hf O O Hf O O O O Hf Hf O Hf O O Hf O Hf O O O O Hf Hf Hf O O O O O O Sn O Sn Ge O O Sn O O Sn O Sn O O O O Sn O O O O Ge", "tags": "110001111000001110101000011001101010100010010100000011001001111111111100121211121111221212211211111221221222122112122122212212122222111122121211111111111111111111111111", "positions_angstrom": [[3.257, 0.02, 12.581], [6.942, 1.087, 10.59], [5.775, 4.204, 5.448], [0.482, 7.724, 6.091], [7.397, 4.171, 7.458], [2.744, 3.783, 9.871], [5.713, 8.236, 13.887], [0.008, 8.119, 13.433], [5.672, 0.755, 11.557], [7.151, 4.893, 6.011], [1.87, 5.605, 8.326], [2.647, 4.184, 8.337], [4.549, 8.046, 6.349], [10.038, 4.964, 7.323], [6.898, 2.395, 9.577], [5.68, 6.031, 10.97], [5.849, 7.101, 9.774], [0.224, 9.252, 5.547], [7.369, 7.755, 9.762], [6.677, 8.81, 7.462], [5.401, 8.12, 15.484], [1.114, 0.074, 5.999], [10.056, 5.0, 5.691], [2.691, 8.866, 8.252], [0.391, 0.531, 7.368], [10.344, 4.436, 11.691], [2.729, 3.432, 11.422], [0.072, 7.45, 7.667], [1.223, 1.496, 5.218], [10.031, 6.047, 9.774], [9.808, 2.434, 13.204], [8.544, 4.627, 5.187], [3.385, 9.1, 9.711], [0.797, 4.043, 5.211], [1.455, 2.491, 11.798], [3.434, 2.932, 5.502], [6.946, 10.322, 9.605], [5.918, 7.465, 6.98], [4.088, 4.281, 7.601], [10.306, 6.548, 5.209], [1.629, 8.474, 13.42], [8.363, 1.619, 7.553], [0.286, 5.98, 8.347], [9.824, 2.446, 10.158], [2.669, 10.062, 6.053], [6.581, 5.676, 12.306], [9.507, 0.617, 8.175], [7.537, 9.067, 8.808], [5.611, 6.534, 8.272], [2.092, 7.518, 6.039], [8.942, 9.605, 8.28], [4.738, 3.371, 6.405], [8.116, 1.128, 11.705], [9.88, 1.03, 9.77], [7.131, 2.637, 7.942], [1.788, 3.089, 7.465], [6.056, 4.335, 13.075], [5.706, 2.26, 7.175], [6.842, 6.506, 6.043], [0.872, 4.736, 14.565], [3.612, 0.203, 9.99], [10.384, 2.839, 11.683], [2.897, 8.915, 12.545], [4.276, 8.236, 13.094], [2.891, 4.768, 12.33], [4.808, 8.341, 9.876], [5.989, 3.66, 16.317], [2.535, 8.547, 10.988], [4.074, 0.833, 11.429], [9.643, 5.849, 11.339], [1.808, 2.898, 5.827], [3.081, 8.616, 6.687], [0.12, 10.411, 18.264], [1.968, 8.997, 23.809], [8.659, 0.285, 20.116], [5.469, 8.995, 23.805], [5.75, 7.861, 19.723], [0.257, 6.604, 19.605], [1.737, 10.367, 16.309], [3.719, 2.597, 23.371], [2.021, 2.509, 19.971], [3.757, 1.326, 19.644], [5.091, 1.075, 15.641], [3.421, 2.766, 17.659], [3.722, 4.067, 21.98], [7.221, 4.066, 21.989], [5.248, 4.143, 18.065], [1.977, 6.554, 23.754], [1.818, 5.318, 20.187], [0.218, 4.07, 21.992], [7.218, 2.593, 23.376], [5.336, 2.609, 19.458], [5.6, 0.191, 20.162], [8.968, 6.553, 23.76], [3.948, 6.818, 19.614], [0.194, 1.348, 19.71], [2.114, 7.828, 19.821], [6.659, 9.54, 13.792], [7.871, 1.797, 17.795], [1.972, 3.745, 23.801], [7.223, 1.34, 21.79], [7.093, 9.358, 19.475], [3.727, 6.595, 21.795], [0.211, 1.344, 21.794], [3.71, 5.91, 15.511], [5.471, 5.184, 22.277], [0.216, 9.315, 21.995], [7.222, 6.593, 21.798], [5.712, 6.205, 17.642], [3.717, 9.315, 21.988], [8.967, 3.744, 23.809], [9.096, 3.948, 17.869], [1.934, 3.968, 18.636], [3.72, 7.846, 23.382], [1.922, 9.233, 18.345], [0.218, 7.848, 23.389], [8.969, 5.185, 22.285], [1.945, 0.007, 20.102], [5.47, 1.301, 23.741], [7.219, 7.845, 23.385], [3.718, 1.34, 21.789], [8.472, 7.905, 19.42], [7.221, 9.312, 21.991], [5.47, 6.551, 23.755], [10.49, 0.94, 16.536], [0.217, 2.597, 23.379], [9.249, 2.845, 19.767], [5.47, 10.429, 22.272], [0.221, 6.596, 21.803], [8.967, 8.996, 23.813], [1.967, 10.432, 22.278], [5.466, 3.743, 23.802], [7.284, 6.227, 19.424], [10.17, 7.475, 14.86], [7.234, 4.102, 18.845], [9.063, 5.5, 20.191], [1.967, 1.305, 23.746], [8.967, 10.432, 22.279], [7.362, 2.117, 19.794], [1.972, 5.186, 22.279], [9.372, 3.14, 15.944], [8.965, 1.302, 23.752], [8.876, 0.198, 15.507], [5.416, 5.352, 20.137], [0.319, 5.039, 18.167], [0.443, 2.446, 17.908], [7.0, 0.724, 16.331], [6.821, 9.745, 17.592], [3.208, 1.292, 16.253], [0.038, 3.217, 14.648], [9.712, 9.486, 13.053], [3.518, 0.161, 18.051], [8.242, 0.21, 13.444], [3.551, 7.875, 17.717], [1.216, 2.029, 15.269], [5.689, 2.998, 14.511], [10.249, 7.04, 12.223], [2.807, 4.748, 14.278], [3.672, 2.99, 14.656], [8.47, 5.864, 17.558], [8.088, 5.584, 11.718], [6.497, 6.921, 13.345], [9.161, 7.737, 16.666], [3.5, 5.209, 18.329], [3.942, 2.418, 11.675], [0.435, 7.787, 17.922], [7.221, 1.733, 14.47], [4.581, 7.04, 16.555]]}, "structure_after_r2SCAN": {"cell_angstrom": [10.5, 10.5, 29.0], "elements": "O Si O Si O O Si Si O Si O Si O O O O Si O O O O Si Si O O O Si O O O O O Si O O O O Si O O O O Si O O Si Si Si O O O Si O O Si O O O O O O Si Si O O O O O Si Si Si Si O O O O O Hf O Hf O Hf O O O O Hf O O O Hf O O O Hf Hf O O O O O Hf O O O Hf O O O O O Hf Hf Hf Hf Hf Hf O O Hf O O O O Hf Hf O Hf O O Hf O Hf O O O O Hf Hf Hf O O O O O O Sn O Sn Ge O O Sn O O Sn O Sn O O O O Sn O O O O Ge", "tags": "110001111000001110101000011001101010100010010100000011001001111111111100121211121111221212211211111221221222122112122122212212122222111122121211111111111111111111111111", "positions_angstrom": [[3.273, -0.056, 12.58], [6.9, 1.08, 10.525], [5.775, 4.204, 5.448], [0.482, 7.724, 6.091], [7.397, 4.171, 7.458], [2.792, 3.698, 9.832], [5.662, 8.112, 13.742], [-0.005, 8.111, 13.354], [5.656, 0.758, 11.52], [7.151, 4.893, 6.011], [1.87, 5.605, 8.326], [2.647, 4.184, 8.337], [4.549, 8.046, 6.349], [10.038, 4.964, 7.323], [6.876, 2.417, 9.565], [5.673, 6.016, 10.92], [5.838, 7.118, 9.766], [0.224, 9.252, 5.547], [7.357, 7.778, 9.782], [6.677, 8.81, 7.462], [5.309, 8.166, 15.336], [1.114, 0.074, 5.999], [10.056, 5.0, 5.691], [2.691, 8.866, 8.252], [0.391, 0.531, 7.368], [10.39, 4.456, 11.622], [2.708, 3.384, 11.382], [0.072, 7.45, 7.667], [1.223, 1.496, 5.218], [9.979, 6.04, 9.729], [9.711, 2.438, 13.04], [8.544, 4.627, 5.187], [3.371, 9.104, 9.7], [0.797, 4.043, 5.211], [1.422, 2.449, 11.716], [3.434, 2.932, 5.502], [6.88, 10.344, 9.513], [5.918, 7.465, 6.98], [4.088, 4.281, 7.601], [10.306, 6.548, 5.209], [1.63, 8.392, 13.378], [8.363, 1.619, 7.553], [0.286, 5.98, 8.347], [9.791, 2.478, 10.072], [2.669, 10.062, 6.053], [6.559, 5.574, 12.231], [9.507, 0.617, 8.175], [7.537, 9.067, 8.808], [5.611, 6.534, 8.272], [2.092, 7.518, 6.039], [8.942, 9.605, 8.28], [4.738, 3.371, 6.405], [8.118, 1.036, 11.574], [9.934, 1.06, 9.735], [7.131, 2.637, 7.942], [1.788, 3.089, 7.465], [6.045, 4.177, 12.86], [5.706, 2.26, 7.175], [6.842, 6.506, 6.043], [0.726, 4.74, 14.486], [3.586, 0.207, 9.986], [10.368, 2.858, 11.584], [2.875, 8.844, 12.485], [4.254, 8.102, 12.914], [2.82, 4.769, 12.208], [4.796, 8.352, 9.874], [5.793, 3.525, 16.054], [2.477, 8.54, 10.929], [4.056, 0.794, 11.433], [9.624, 5.842, 11.294], [1.808, 2.898, 5.827], [3.081, 8.616, 6.687], [-0.155, 10.31, 17.961], [1.671, 8.876, 23.501], [8.372, 0.164, 19.815], [5.171, 8.874, 23.497], [5.448, 7.736, 19.426], [-0.044, 6.484, 19.286], [1.478, 10.257, 15.996], [3.422, 2.476, 23.063], [1.761, 2.398, 19.682], [3.492, 1.205, 19.348], [4.828, 0.97, 15.342], [3.163, 2.67, 17.349], [3.424, 3.946, 21.672], [6.923, 3.944, 21.681], [4.979, 4.028, 17.767], [1.68, 6.433, 23.446], [1.577, 5.22, 19.88], [-0.079, 3.949, 21.684], [6.921, 2.472, 23.068], [5.06, 2.481, 19.141], [5.281, 0.06, 19.877], [8.671, 6.432, 23.452], [3.635, 6.685, 19.33], [-0.083, 1.239, 19.414], [1.826, 7.719, 19.526], [6.628, 9.369, 13.503], [7.648, 1.74, 17.504], [1.675, 3.624, 23.493], [6.925, 1.219, 21.482], [6.797, 9.232, 19.218], [3.43, 6.474, 21.487], [-0.086, 1.223, 21.486], [3.654, 6.026, 15.145], [5.174, 5.063, 21.969], [-0.081, 9.194, 21.687], [6.924, 6.472, 21.49], [5.512, 6.087, 17.353], [3.42, 9.194, 21.68], [8.669, 3.623, 23.501], [8.811, 3.857, 17.614], [1.675, 3.858, 18.351], [3.423, 7.725, 23.074], [1.634, 9.107, 18.056], [-0.079, 7.727, 23.081], [8.671, 5.064, 21.977], [1.658, -0.11, 19.799], [5.172, 1.18, 23.433], [6.921, 7.724, 23.077], [3.42, 1.219, 21.481], [8.174, 7.79, 19.158], [6.923, 9.191, 21.683], [5.173, 6.43, 23.447], [10.274, 0.856, 16.265], [-0.08, 2.476, 23.071], [8.97, 2.733, 19.51], [5.172, 10.308, 21.964], [-0.077, 6.475, 21.495], [8.669, 8.875, 23.505], [1.67, 10.311, 21.97], [5.169, 3.622, 23.494], [6.991, 6.117, 19.12], [10.096, 7.443, 14.739], [6.947, 3.992, 18.579], [8.782, 5.37, 19.883], [1.67, 1.184, 23.438], [8.67, 10.312, 21.971], [7.095, 2.013, 19.501], [1.674, 5.065, 21.971], [9.167, 3.073, 15.688], [8.667, 1.181, 23.444], [8.649, 0.099, 15.312], [5.105, 5.223, 19.828], [0.063, 4.921, 17.886], [0.174, 2.343, 17.652], [6.752, 0.656, 16.076], [6.512, 9.736, 17.373], [2.951, 1.187, 15.962], [-0.098, 3.215, 14.485], [9.772, 9.519, 12.967], [3.227, 0.067, 17.747], [8.164, 0.097, 13.282], [3.319, 7.794, 17.456], [1.066, 1.995, 15.072], [5.476, 2.876, 14.238], [10.217, 7.064, 12.125], [2.642, 4.777, 14.14], [3.478, 3.004, 14.462], [8.226, 5.758, 17.292], [8.082, 5.532, 11.678], [6.427, 6.732, 13.36], [8.852, 7.66, 16.377], [3.231, 5.116, 17.981], [3.907, 2.375, 11.736], [0.123, 7.7, 17.659], [7.001, 1.598, 14.222], [4.442, 7.048, 16.333]]}, "run_times": ["melt and quench of 2 cells with the learned potential PET-MAD, 64 runs (168 atoms): 3,478 to 8,667 s each on 4 vCPUs (AMD EPYC).", "r²SCAN relaxation, 128 runs (168 atoms): 98 to 833 s each on 16 vCPUs (AMD EPYC, Intel Xeon).", "HSE06 single point, 4 runs (168 atoms): 520 to 907 s each on 16 vCPUs (AMD EPYC, Intel Xeon)."]}